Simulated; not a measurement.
{"material": "amorphous Si₅₇Al₃₄Y₉ oxide", "family": "silicate glasses and oxynitrides", "design": {"base": "Si", "second": "Y", "second_percent": 9, "third": "Al", "third_percent": 34, "fourth": null, "fourth_percent": 0, "nitrogen": 0}, "nominal_atomic_percent": {"Al": 12.21, "O": 64.09, "Si": 20.47, "Y": 3.23}, "method": "One cell of this glass, which learned potentials quenched from the melt and DFT then relaxed. One cell's values scatter about the glass's. Springs kept the hot anions from pairing. So fast a quench leaves more disorder than a real glass has, and the composition may really crystallise or unmix. VASP then calculated the cells in r²SCAN+rVV10 at one k-point, without spin. A cell counts as relaxed if no force is over 0.15 eV/Å. A learned potential proposes how the ions follow a strain or a field, and directions in which it slides are pinned. That can leave one cell's modulus a fifth too high. The moduli are Voigt's averages, an upper bound. Neighbours are counted within 1.32 times the cation's usual distance to its three nearest anions, and their means are over the cations. The mean bond length averages each kind of bond's median. The formation energy is from the elements' crystals and molecules, whose runs had their own cutoff and k-meshes, with no correction. The electrons' responses are plain r²SCAN's. The spectrum is of independent electrons on a finer mesh, with the empty bands raised by HSE06's shift. Tauc's line is fitted where α is 30,000 to 200,000 per cm, and no gap is given where it ends well below the cells' lowest transitions. The index is at 633 nm, from ε∞ in a finite field, with that spectrum's dispersion.", "check_against_measurements": {"summary": "Against measurements on dense films and bulk glasses of oxides and oxynitrides, this method's mean error, and its root-mean-square error in a change, were: density 1% low and 5% (45 cases); Young's modulus 18% low and 21% (29 cases); index 1% high and 3% (34 cases); dielectric constant κ 3% low and 37% (76 cases); Tauc gap 13% low and 23% (31 cases, and 1 with no value). Over amorphous materials of all sorts, they were 1% high and 2% for 50 bond lengths, and 1% high and 13% for 53 coordination numbers. No formation energy or thermal conductivity was compared.", "properties": {"density": {"bar": "met", "least_change_taken_as_resolved": "12%"}, "Young's modulus": {"bar": "missed, with an error in a change of 21% (23% among films), against a bar of 11% and 64% for predicting no change", "least_change_taken_as_resolved": "26%"}, "refractive index": {"bar": "missed, with an error in a change of 4.1% among films, against a bar of 3.5% and 19% for predicting no change", "least_change_taken_as_resolved": "7%"}, "dielectric constant κ": {"bar": "missed, with an error in a change of 37% (45% among films), against a bar of 15% and 90% for predicting no change", "least_change_taken_as_resolved": "57%"}, "Tauc gap": {"bar": "missed, with an error in a change of 23%, against a bar of 9% and 39% for predicting no change", "least_change_taken_as_resolved": "26%"}, "mean bond length": {"bar": "missed, with an error in a change of 2.7% among films, against a bar of 2% and 22% for predicting no change", "least_change_taken_as_resolved": "4%"}, "mean coordination number": {"bar": "missed, with an error in a change of 13% (15% among films), against a bar of 10% and 69% for predicting no change", "least_change_taken_as_resolved": "17%"}}}, "atoms_in_the_cell": {"Al": 13, "O": 66, "Si": 21, "Y": 3}, "density_g_per_cm3": 2.659, "youngs_modulus_gpa": 70.024, "mean_coordination": 4.297, "mean_bond_length_angstrom": 1.771, "formation_energy_ev_per_atom": -3.078, "bulk_modulus_gpa": 44.074, "shear_modulus_gpa": 28.345, "failures": [], "structure_from_the_learned_potential": {"cubic_cell_side_angstrom": 11.257, "positions_angstrom": {"Al": [[8.003, 0.699, 10.643], [4.941, 7.885, 5.195], [3.35, 4.488, 0.938], [7.062, 9.35, 9.288], [0.267, 9.462, 4.19], [7.001, 6.77, 10.954], [0.5, 1.044, 9.366], [3.427, 2.834, 9.166], [8.529, 9.254, 0.778], [4.815, 2.425, 6.003], [9.551, 6.418, 1.308], [4.79, 9.356, 10.687], [10.073, 3.396, 7.629]], "O": [[3.041, 8.225, 7.189], [7.097, 9.358, 1.903], [10.8, 1.078, 10.826], [8.701, 2.563, 6.96], [10.276, 7.224, 7.171], [0.31, 1.955, 3.994], [6.422, 0.559, 0.302], [5.578, 10.305, 9.253], [10.655, 1.612, 8.081], [2.612, 0.932, 2.65], [10.461, 6.22, 4.832], [3.927, 2.42, 7.549], [6.105, 8.108, 10.318], [5.89, 3.779, 5.916], [10.095, 2.432, 1.878], [10.01, 9.175, 1.636], [8.971, 1.289, 3.976], [7.364, 10.776, 4.606], [8.02, 8.298, 8.282], [1.168, 7.965, 8.984], [9.67, 3.871, 4.037], [8.45, 7.487, 0.395], [7.202, 5.125, 10.482], [7.496, 4.2, 1.618], [8.835, 0.304, 1.115], [3.949, 11.002, 11.171], [0.779, 8.723, 5.643], [8.051, 10.06, 10.567], [5.305, 8.122, 3.487], [4.12, 2.399, 4.324], [8.854, 6.136, 2.842], [9.577, 4.9, 0.244], [6.287, 6.717, 1.469], [0.667, 5.268, 9.986], [10.961, 4.602, 6.838], [2.084, 1.724, 9.278], [1.09, 8.791, 2.681], [3.172, 8.056, 4.73], [7.92, 5.411, 5.229], [3.02, 4.085, 10.354], [9.927, 10.09, 4.277], [5.517, 6.409, 5.798], [9.686, 6.607, 9.543], [10.257, 9.138, 9.173], [1.462, 10.777, 4.22], [9.779, 3.963, 9.213], [2.814, 3.416, 2.154], [3.433, 8.961, 9.637], [0.186, 0.263, 2.007], [5.025, 4.56, 1.116], [0.809, 9.198, 0.017], [9.158, 0.016, 6.486], [4.614, 1.95, 10.149], [5.492, 0.779, 6.092], [5.072, 10.871, 3.674], [4.833, 1.684, 1.746], [5.418, 9.395, 5.914], [1.172, 10.652, 9.098], [2.538, 5.984, 0.536], [11.182, 6.92, 1.13], [1.462, 6.368, 6.23], [5.923, 5.064, 3.59], [4.615, 8.856, 1.195], [3.062, 6.312, 9.131], [8.223, 0.639, 8.885], [8.112, 2.502, 10.929]], "Si": [[1.111, 0.75, 3.249], [6.193, 5.078, 2.034], [10.076, 2.448, 3.503], [5.772, 10.765, 5.18], [2.06, 7.84, 5.918], [9.191, 5.423, 4.23], [4.89, 1.055, 0.187], [3.634, 2.215, 2.827], [2.749, 7.837, 8.729], [5.889, 8.249, 2.031], [10.324, 1.011, 1.084], [2.216, 5.541, 10.287], [0.525, 9.278, 9.675], [8.05, 4.021, 0.067], [9.06, 1.152, 7.646], [10.317, 5.211, 9.997], [11.1, 6.103, 6.318], [0.171, 8.49, 1.346], [9.544, 7.829, 8.472], [6.301, 5.133, 5.207], [8.941, 11.147, 4.909]], "Y": [[6.906, 0.385, 2.46], [3.291, 9.623, 3.033], [3.586, 11.253, 8.855]]}}, "structure_relaxed_by_dft": {"cubic_cell_side_angstrom": 11.222, "positions_angstrom": {"Al": [[7.96, 0.7, 10.593], [4.925, 7.835, 5.186], [3.298, 4.486, 0.98], [7.039, 9.355, 9.223], [0.269, 9.414, 4.198], [6.98, 6.765, 10.893], [0.495, 1.025, 9.338], [3.386, 2.856, 9.18], [8.514, 9.253, 0.76], [4.774, 2.405, 6.016], [9.499, 6.403, 1.308], [4.776, 9.362, 10.649], [10.059, 3.363, 7.597]], "O": [[3.126, 8.111, 7.115], [7.102, 9.337, 1.901], [10.742, 1.04, 10.782], [8.68, 2.555, 6.916], [10.266, 7.208, 7.133], [0.323, 1.978, 3.98], [6.394, 0.573, 0.309], [5.566, 10.327, 9.212], [10.624, 1.588, 8.041], [2.612, 0.895, 2.65], [10.425, 6.211, 4.792], [3.898, 2.412, 7.567], [6.088, 8.109, 10.259], [5.888, 3.722, 5.893], [10.063, 2.433, 1.856], [10.021, 9.193, 1.558], [8.966, 1.258, 3.953], [7.32, 10.766, 4.613], [8.0, 8.327, 8.197], [1.21, 7.956, 8.847], [9.604, 3.857, 4.023], [8.425, 7.48, 0.384], [7.155, 5.111, 10.441], [7.448, 4.157, 1.611], [8.785, 0.3, 1.121], [3.929, 10.983, 11.147], [0.817, 8.693, 5.65], [8.016, 10.041, 10.517], [5.343, 8.078, 3.494], [4.069, 2.375, 4.351], [8.778, 6.122, 2.831], [9.521, 4.893, 0.239], [6.269, 6.694, 1.443], [0.649, 5.37, 9.977], [10.919, 4.577, 6.793], [2.06, 1.736, 9.286], [1.093, 8.765, 2.681], [3.173, 8.004, 4.666], [7.893, 5.405, 5.246], [2.945, 4.09, 10.375], [9.87, 9.992, 4.257], [5.472, 6.357, 5.816], [9.564, 6.549, 9.461], [10.244, 9.066, 9.184], [1.429, 10.752, 4.245], [9.836, 3.9, 9.201], [2.768, 3.388, 2.175], [3.447, 8.96, 9.567], [0.183, 0.266, 2.008], [4.973, 4.546, 1.14], [0.895, 9.088, 11.21], [9.152, 11.216, 6.459], [4.588, 1.993, 10.153], [5.401, 0.74, 6.125], [5.038, 10.83, 3.676], [4.821, 1.684, 1.776], [5.41, 9.338, 5.912], [1.179, 10.617, 9.05], [2.534, 6.015, 0.589], [11.135, 6.883, 1.17], [1.473, 6.31, 6.172], [5.914, 5.053, 3.593], [4.627, 8.841, 1.192], [3.093, 6.303, 9.149], [8.165, 0.636, 8.832], [8.087, 2.492, 10.865]], "Si": [[1.104, 0.749, 3.252], [6.161, 5.066, 2.032], [10.046, 2.447, 3.485], [5.73, 10.717, 5.182], [2.088, 7.777, 5.874], [9.14, 5.412, 4.218], [4.862, 1.072, 0.207], [3.61, 2.197, 2.846], [2.801, 7.811, 8.668], [5.901, 8.225, 2.033], [10.277, 0.998, 1.082], [2.202, 5.576, 10.301], [0.567, 9.224, 9.618], [8.004, 4.004, 0.06], [9.026, 1.14, 7.604], [10.271, 5.203, 9.96], [11.071, 6.079, 6.275], [0.2, 8.455, 1.329], [9.504, 7.807, 8.421], [6.278, 5.101, 5.214], [8.912, 11.081, 4.887]], "Y": [[6.881, 0.396, 2.463], [3.282, 9.579, 2.993], [3.619, 0.064, 8.763]]}}, "run_times": ["melt and quench on the learned potential PET-MAD-S 1.6 (with VASP's single points, to correct its pressure), 6 runs (103 atoms): 3,247 to 7,790 s each on 4 vCPUs (AMD EPYC, Intel Xeon).", "r²SCAN+rVV10 relaxation in VASP, 6 runs (103 atoms): 328 to 779 s each on 16 vCPUs (AMD EPYC, Intel Xeon).", "r²SCAN response to a field in VASP, 4 runs (103 atoms): 1,106 to 2,742 s each on 16 vCPUs (AMD EPYC).", "r²SCAN+rVV10 force constants in VASP, 4 runs (103 atoms): 347 to 808 s each on 16 vCPUs (AMD EPYC, Intel Xeon).", "r²SCAN+rVV10 elastic constants in VASP, 6 runs (103 atoms): 733 to 2,165 s each on 16 vCPUs (AMD EPYC, Intel Xeon).", "HSE06 levels in VASP, 4 runs (103 atoms): 85 to 209 s each on 16 vCPUs (AMD EPYC, Intel Xeon).", "r²SCAN optical spectrum in VASP, 4 runs (103 atoms): 322 to 644 s each on 16 vCPUs (AMD EPYC, Intel Xeon)."]}